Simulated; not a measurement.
{"formula": "Y3CoSi2", "space_group": "Pnma", "property": "Bader charges", "method": {"name": "r²SCAN, with Bader's analysis of the density", "program": "our DFT code", "known_error": "In our tests on over 100 crystals, our DFT code's and VASP's mean charges of an element differed by 0.01 e in the median, and by about 0.3 e at most, in perchlorates, where our DFT code's match a calculation with all the electrons."}, "notes": ["Sites are numbered by element in the order of the structure's list, and are given only where an element's atoms differ by 0.05 e or more.", "A Bader charge is not an oxidation state: in a salt it's usually smaller, and in an alloy it also counts how the atoms share the space.", "Our own script averages the atoms' charges, and gives any maximum of the density on a bond between two like atoms of a non-metal or metalloid to those atoms.", "Electrons between the atoms, as in an electride, count as an atom's unless the density has a maximum there.", "The remaining notes are on the crystal's structure and ground state.", "r²SCAN puts the magnetic metals Cr, Fe and Co too low in energy beside many of their compounds, so one that has been made can seem unstable, most of all where that element is among its competing phases.", "r²SCAN can give a metal moments that are too large, or that the real one lacks, and can choose the wrong order."], "structure": {"cell": {"a": 11.327, "b": 4.104, "c": 11.295}, "sites": [["Y", "4c", 0.0611, 0.25, 0.1207], ["Y", "4c", 0.2131, 0.25, 0.8015], ["Y", "4c", 0.3842, 0.25, 0.0582], ["Co", "4c", 0.1292, 0.25, 0.3578], ["Si", "4c", 0.2985, 0.25, 0.4889], ["Si", "4c", 0.4703, 0.25, 0.8137]], "relaxed_in": "r²SCAN", "starting_structure": "a calculated one from the Alexandria database"}, "values": {"mean_charges_e": {"Y": 1.56, "Co": -1.07, "Si": -1.8}, "charges_of_unlike_sites_e": {"Y1": 1.58, "Y2": 1.53, "Y3": 1.56, "Si1": -2.0, "Si2": -1.6}, "mean_basin_volumes_Å3": {"Y": 17.2, "Co": 19.6, "Si": 30.1}}, "ground_state": {"method": "r²SCAN", "program": "our DFT code", "energy_above_hull_meV_per_atom": 13, "magnetic_order": "ferrimagnetic"}, "run_times": {"this_property": ["Our DFT code, r²SCAN single point with Bader charges (24 atoms, 192 k-points, spin-polarised): 2.6 min on 16 vCPUs (AMD EPYC)."]}}